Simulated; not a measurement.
{"formula": "TiTa2Rh3", "space_group": "Cmmm", "property": "plasma frequency and Fermi velocity", "method": {"name": "r²SCAN", "program": "The DFT code and BoltzTraP2 26.3.1", "known_error": "In our tests on 28 metals, its plasma frequencies missed the measured ones by 13% in the median and were mostly too high, most of all in the magnets Fe and FeSn, at 1.7 and 2.6 times the measured."}, "notes": ["BoltzTraP2 interpolated the bands from 10409 irreducible k-points. The sums over the Fermi surface are at 300 K, without spin–orbit coupling. The plasma frequency is Drude's, unscreened. All electrons are taken to have one mean free path λ, which isn't calculated. Correlations that make electrons heavier are left out.", "These are the figures of the magnetic order that is given, and can change much with that order."], "caution": "The crystal's structure or ground state is in some doubt; see the notes after the results.", "structure": {"cell": {"a": 4.092, "b": 12.259, "c": 7.339}, "sites": [["Ti", "4i", 0, 0.3306, 0], ["Ta", "2a", 0, 0, 0], ["Ta", "2d", 0, 0, 0.5], ["Ta", "4j", 0, 0.3338, 0.5], ["Rh", "4l", 0, 0.5, 0.2354], ["Rh", "8n", 0, 0.1668, 0.2361]], "relaxed_in": "r²SCAN", "starting_structure": "a calculated one from the Alexandria database"}, "values": {"plasma_frequency_eV": 4.94, "rms_fermi_velocity_1e5_m_per_s": 4.17, "resistivity_times_mean_free_path_1e-16_ohm_m2": 9.86, "lowest_plasma_frequency_eV": 3.69, "highest_plasma_frequency_eV": 5.47, "resistivity_times_mean_free_path_along_best_axis_1e-16_ohm_m2": 7.98, "resistivity_times_mean_free_path_along_worst_axis_1e-16_ohm_m2": 17.7, "spin_polarisation_of_current_percent": -1}, "ground_state": {"method": "r²SCAN", "program": "dft", "energy_above_hull_meV_per_atom": 44, "magnetic_order": "ferromagnetic", "kind_of_order_is_decided_in_this_method": false}, "notes_on_the_results": {"notes": ["The plasma frequency is 5.47 eV along b, 5.44 along a and 3.69 along c, with a root mean square of 4.94.", "The resistivity times λ is 7.98 × 10⁻¹⁶ Ω m² along a, 8.16 along b and 17.7 along c, with a harmonic mean of 9.86.", "The mean plasma frequency is 3.48 eV for the majority spin and 3.50 eV for the minority spin, which add in squares. In these sums the two spins have 0.43 and 0.39 states per eV and atom, with root-mean-square velocities of 4.05 and 4.31 × 10⁵ m/s. With one relaxation time, the current's spin polarisation is 1%, in favour of the minority spin.", "The remaining notes are on the crystal's structure and ground state.", "The magnetic order is undecided, since the lowest states are too close to rank with confidence. DFT often gives a metal weak moments that the real one lacks, so this one's may not be real."]}, "run_times": {"this_property": ["r²SCAN single point with band energies, 46 runs (12 atoms, 480 k-points, spin-polarised): from 41 s (bands at 331 k-points) to 2.5 min (bands at 434 k-points) on 16 vCPUs (Intel Xeon), summing to 61 min.", "BoltzTraP2, band interpolation and Boltzmann transport, 4 runs (12 atoms, 31 bands): from 9 s (83 irreducible k-points) to 24 s (1,326 irreducible k-points) on 4 vCPUs (Intel Xeon), summing to 61 s.", "BoltzTraP2, band interpolation and Boltzmann transport, 2 runs (12 atoms, 31 bands): 64 s (3,678 irreducible k-points) and 7.8 min (10,409 irreducible k-points) on 32 vCPUs (AMD EPYC).", "Together these used 21 vCPU-hours."]}}